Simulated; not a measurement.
{"formula": "Pb5S2I6", "space_group": "C2/m", "property": "relaxed structure and ground state", "method": {"name": "BLYP", "program": "dft", "in_general": "The crystal is relaxed with density functional theory in a plane-wave PAW code, using BLYP, a GGA functional, with spin. DFT starts from a learned potential's guess (PET-MAD or PET-OMat) where that lies near the starting structure, and from the starting structure too where the guess goes far. A few collinear magnetic orders are tried wherever a moment survives, and the relaxation keeps the starting symmetry unless such an order lowers it. All this is at 0 K, for perfectly ordered crystals, without zero-point energy, spin–orbit coupling, a Hubbard U or long-range dispersion forces.", "caveats": ["Spin–orbit coupling, which is left out, may narrow this gap. In our tests on 186 insulators with lead, pooled over methods from PBE and r²SCAN to hybrids and G₀W₀, it took 0.3 eV off the gap in the median, and up to 1.4."]}, "structure": {"cell": {"a": 16.534, "b": 4.662, "c": 15.868, "beta": 100.44}, "sites": [["Pb", "2a", 0, 0, 0], ["Pb", "4i", 0.1425, 0, 0.4712], ["Pb", "4i", 0.2185, 0, 0.7444], ["S", "4i", 0.2838, 0, 0.5946], ["I", "4i", 0.148, 0, 0.1864], ["I", "4i", 0.3995, 0, 0.0844], ["I", "4i", 0.4139, 0, 0.3718]], "relaxed_in": "BLYP", "starting_structure": "a measured one from the Crystallography Open Database", "before_relaxation": {"space_group": "C2/m", "cell": {"a": 14.338, "b": 4.437, "c": 14.552, "beta": 98.04}, "sites": [["Pb", "2a", 0, 0, 0], ["Pb", "4i", 0.1266, 0, 0.4633], ["Pb", "4i", 0.2164, 0, 0.7606], ["S", "4i", 0.2803, 0, 0.5943], ["I", "4i", 0.1185, 0, 0.2043], ["I", "4i", 0.3637, 0, 0.064], ["I", "4i", 0.4266, 0, 0.3565]]}}, "values": {"volume_Å3_per_atom": 46.26, "density_g_per_cm3": 5.14, "formation_energy_eV_per_atom": -0.669, "band_gap_eV": 1.86, "least_direct_gap_eV": 2.06, "magnetic_order": "none"}, "measured": ["Measured at an unlisted temperature: a = 14.338 Å, b = 4.437 Å, c = 14.552 Å and β = 98.04° (Zeitschrift für Naturforschung B 25, 223, 1970; COD 7222854). The relaxed volume is 31.2% larger. In the measured cell, the relaxed fractional coordinates put the farthest atom 0.56 Å from its measured place. One Pb atom's 6 nearest I in the measured crystal lie at a mean of 3.19 Å, and in the relaxed one the same atoms lie at a mean of 3.35 Å. One Pb atom's 3 nearest S in the measured crystal lie at a mean of 2.75 Å, and in the relaxed one the same atoms lie at a mean of 2.86 Å. Either the calculation or the measurement may be at fault, since published coordinates are often much less sure than the cell."], "notes_on_the_results": {"notes": ["Relaxed Pb₅S₂I₆: space group C2/m, 13 atoms in the primitive cell, 46.26 Å³ per atom, 5.14 g/cm³", "Neighbours: Pb1 has 6 I (4 at 3.29 and 2 at 3.48 Å) [PbI₆ octahedron]. Pb2 has 3 S (1 at 2.76 and 2 at 2.91 Å) and 2 I at 3.65 Å. Pb3 has 1 S at 2.78 Å and 4 I (2 at 3.26 and 2 at 3.49 Å). S has 4 Pb (1 at 2.76, 1 at 2.78 and 2 at 2.91 Å). I1 has 3 Pb (2 at 3.26 and 1 at 3.48 Å). I2 has 2 Pb at 3.29 Å (90° apart). I3 has 4 Pb (2 at 3.49 and 2 at 3.65 Å).", "The strongest bonds, judged by their lengths, form layers, and the shortest contact between those is Pb–I at 4.31 Å.", "DFT ends in this structure from a learned potential's guess, which lay near the starting structure.", "Formation energy: −0.669 eV per atom, from fcc Pb (space group Fm-3m), orthorhombic S₈ (space group Fddd) and solid I₂ (space group Cmce).", "Magnetism: no moments survive from a start with parallel spins.", "Band gap (BLYP): 1.86 eV, indirect, from a point near k = (0, 0.19, 0) to the zone-boundary point k = (1, 0, −0.5). The least direct gap is 2.06 eV, at the zone-boundary point k = (1, 0, −0.5). Spin–orbit coupling, which is left out, may narrow this gap. In our tests on 186 insulators with lead, pooled over methods from PBE and r²SCAN to hybrids and G₀W₀, it took 0.3 eV off the gap in the median, and up to 1.4. Here k is in the reciprocal axes of the conventional cell."]}, "run_times": {"this_calculation": ["BLYP single point (13 atoms, 25 k-points, spin-polarised): 14 s on 4 vCPUs (AMD EPYC).", "BLYP relaxation, 2 runs (13 atoms, 25 k-points): 12 s (2 steps) and 45 s (10 steps) on 4 vCPUs (Intel Xeon).", "BLYP relaxation (13 atoms, 80 k-points, 2 steps): 35 s on 16 vCPUs (Intel Xeon).", "BLYP single point with band energies, 2 runs (13 atoms, 25 k-points): 17 s (bands at 19 k-points) and 24 s (bands at 35 k-points) on 4 vCPUs (Intel Xeon).", "Together these used 17 vCPU-minutes."]}}